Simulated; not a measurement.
{"material": "amorphous SiO₂/largely crystalline HfO₂ with an oxide layer of 50% Mg and 50% Sc, at 10.9×10¹⁴ cations/cm²", "family": "thinner and thicker dipole layers between amorphous silica and largely crystalline hafnia", "design": {"dopant": "Sc", "codopant": "Mg", "share": 50, "cations": 12}, "added_cations_1e14_per_cm2": {"Mg": 5.44, "Sc": 5.44}, "method": "Learned potentials made this structure. NEP89 quenched the two films, and PET-MAD relaxed them, and then, with every mass set to 25 u, melted the middle of the stack at 5000 K, held it at 3200 K for 4.5 ps, cooled it to 1400 K in 9 ps and then to 100 K, and relaxed it. r²SCAN at 500 eV (PAW, Γ point, dipole correction) then relaxed it for up to 12 steps, towards 0.12 eV/Å. Atoms tagged 0 stayed where the potentials put them, and those tagged 2 moved as one body. The undoped stacks' and crystalline oxides' values were calculated beforehand in the DFT code, with the same PAW files. A threshold shift is the vacuum step of a blank, which is the same stack with a layer of HfO₂, less this stack's. The blank's layer has as many cations as this one. What HSE06 adds to the blank is taken from a blank with eight. No cell was tested for whether bonds still join the silica to the hafnia.", "check_against_measurements": "At this dose the method failed its check. With La, Al and Y, mean shifts from the blank were 0.37 V off, where predicting no shift gives 0.29, though the three came out in the measured order. From the stack with no layer, which wasn't the check's zero, they were 0.20 V off. The measured values were interpolated or scaled from other doses, and the other elements and quantities are unchecked at this one. Measured with Mg alone, in other stacks: −0.2 V (Ritzenthaler et al., ICICDT 2015) and −0.5 V (Sato et al., VLSI Symposium 2008), both at unknown doses. Measured with Sc alone, in other stacks: −0.05 V for a whole film of its oxide, with fixed charge taken out (Adachi et al., ECS Transactions 11(4), 157, 2007).", "limits": "There is no silicon channel, gate metal or fixed charge, and the layer was put at the interface by hand. The potentials have no explicit long-range electrostatics. PET-MAD's energies favour large dipoles more than r²SCAN's do, so it probably exaggerates differences between layers. The slab's free faces can set its gap. The melt's height is fixed by an assumed volume for each oxide, which the added thickness mostly repeats.", "note": "This is one small glass. Its step scatters from glass to glass by 0.6 to 1.2 V, depending on the layer, so only the mean of many is a prediction. A state's shares are as the DFT code divides it among the atoms, and another division would give other shares.", "zero_of_the_shifts": "The blank only adds HfO₂ to HfO₂, which should shift nothing, yet its vacuum step lies 0.41 ± 0.05 V from that of the stack with no layer, for an unknown cause. So the zero of these shifts is unsure by about that much, and those from the blank were mostly more negative than the measured ones.", "threshold_shift_of_all_cells_V": {"mean": -0.558, "standard_error": 0.078, "cells": 127, "mean_from_the_stack_with_no_layer": -0.146}, "r2SCAN": {"vacuum_step_hafnia_less_silica_eV": -0.944, "slab_gap_eV": 4.258, "highest_filled_state_shares": {"Si": 0.0, "O": 0.96, "Hf": 0.04, "Mg": 0.0, "Sc": 0.0}, "lowest_empty_state_shares": {"Si": 0.01, "O": 0.28, "Hf": 0.11, "Mg": 0.02, "Sc": 0.57}, "threshold_shift_V": -0.899, "largest_force_left_eV_per_angstrom": 0.07, "dopants": {"Mg": {"effective_coordination_number": 4.32, "oxygen_bond_angstrom": 2.028, "share_of_its_oxygens_on_Si": 0.5, "share_of_its_oxygens_on_Hf": 0.45}, "Sc": {"effective_coordination_number": 4.63, "oxygen_bond_angstrom": 2.08, "share_of_its_oxygens_on_Si": 0.46, "share_of_its_oxygens_on_Hf": 0.5}}, "Si_O_Si_bridges": 41, "oxygens_on_one_Si": 15, "O_O_bonds": 0}, "structure_from_the_learned_potentials": {"cell_angstrom": [10.5, 10.5, 29.0], "elements": "Si O O O O Si O Si O O O O O O O O Si O O O O Si Si O Si Si Si Si O O O O O O O O O Si O O O Si Si O O O Si O Si Si Si Si O O Si O O O O O O O Si Si O O Si Si O Si O O Hf O O O Hf O O Hf O Hf Hf Hf O O O Hf Hf Hf O O O O O O O O O O O Hf O Hf Hf O O O Hf Hf O Hf O Hf O O O O O Hf Hf O O O O O Hf O O O O Hf Hf O Hf O O O O O O O Hf Hf O O Mg Sc Sc Mg Sc O O Mg O O O Sc Sc O Sc O Mg O O O O Mg O Mg O", "tags": "111110011001101000000000011101110111111111001001100110110110101100000001212111111121211212121212122122221121111111212222212221112212211122221222111111111111111111111111111", "positions_angstrom": [[1.445, 8.157, 12.77], [8.395, 6.449, 11.098], [8.474, 9.392, 12.944], [0.708, 7.156, 11.689], [4.143, 10.451, 10.331], [8.188, 0.898, 6.665], [1.486, 5.811, 5.016], [2.703, 0.062, 11.094], [0.304, 4.58, 11.726], [5.612, 6.841, 7.013], [10.018, 4.666, 8.275], [6.223, 5.529, 12.024], [0.712, 3.828, 14.241], [2.063, 1.444, 7.636], [8.919, 9.421, 10.095], [3.98, 1.221, 5.687], [5.26, 0.381, 6.258], [0.76, 6.857, 7.331], [5.217, 0.581, 7.859], [10.128, 4.132, 5.769], [8.543, 2.496, 6.992], [6.962, 6.324, 7.811], [1.515, 7.2, 5.925], [6.756, 0.891, 5.853], [4.861, 9.972, 8.967], [1.324, 5.696, 11.195], [7.792, 2.583, 11.889], [3.63, 7.682, 16.714], [9.312, 0.175, 5.691], [1.712, 10.438, 9.806], [7.543, 3.786, 10.834], [2.774, 5.48, 11.917], [3.102, 7.544, 6.139], [10.289, 0.344, 11.883], [2.641, 1.36, 12.015], [2.129, 7.077, 13.835], [6.279, 9.397, 9.561], [9.901, 10.35, 13.432], [2.432, 9.202, 12.065], [10.17, 1.275, 9.343], [6.6, 5.633, 9.259], [6.098, 6.092, 13.527], [1.259, 4.335, 5.729], [4.125, 8.691, 8.274], [1.544, 5.692, 9.62], [7.865, 5.227, 6.946], [2.407, 1.551, 6.006], [0.186, 8.755, 13.602], [10.07, 4.264, 13.156], [0.943, 5.465, 8.152], [9.067, 4.085, 7.024], [7.758, 9.165, 8.966], [4.631, 6.779, 13.418], [0.387, 9.993, 7.555], [9.391, 0.435, 10.542], [9.275, 5.539, 13.791], [1.448, 0.438, 5.31], [8.085, 1.297, 10.956], [6.175, 4.909, 14.65], [7.754, 7.709, 8.244], [9.041, 3.06, 12.844], [8.077, 10.421, 8.01], [7.236, 5.387, 10.748], [3.28, 5.947, 13.39], [0.643, 8.482, 5.373], [5.111, 9.277, 5.934], [0.287, 9.986, 5.932], [4.492, 8.036, 6.817], [2.027, 2.975, 5.272], [0.948, 0.635, 8.556], [1.867, 4.512, 7.233], [8.882, 0.655, 14.499], [8.411, 9.744, 22.445], [0.505, 1.636, 17.903], [4.53, 9.737, 23.932], [5.913, 2.762, 19.613], [9.984, 1.183, 19.784], [6.008, 9.814, 20.094], [8.497, 1.135, 18.221], [2.057, 6.151, 18.709], [8.71, 9.873, 20.29], [4.916, 8.109, 19.91], [0.576, 0.983, 23.542], [6.677, 8.305, 15.842], [7.296, 0.995, 22.162], [8.556, 6.062, 20.334], [8.876, 7.984, 18.617], [5.828, 0.99, 23.556], [7.464, 6.305, 18.634], [3.168, 6.228, 22.451], [3.494, 9.682, 20.27], [1.721, 9.73, 23.97], [5.897, 6.28, 19.979], [4.53, 6.232, 23.933], [3.357, 6.093, 20.281], [1.722, 6.228, 23.97], [8.648, 4.613, 18.181], [6.975, 6.244, 23.984], [1.725, 2.729, 23.969], [0.604, 6.259, 20.136], [4.58, 4.488, 21.968], [0.578, 7.981, 23.547], [4.576, 0.985, 21.97], [0.577, 4.48, 23.546], [2.054, 2.719, 18.665], [0.713, 10.001, 19.838], [4.533, 2.74, 23.925], [5.56, 2.787, 16.285], [7.013, 2.752, 17.807], [10.31, 8.206, 19.978], [0.969, 4.474, 18.32], [4.714, 0.984, 19.757], [3.524, 4.316, 18.155], [9.942, 4.473, 19.848], [9.823, 0.995, 21.959], [3.457, 2.743, 20.287], [9.828, 7.989, 21.963], [4.58, 7.98, 21.973], [9.78, 9.744, 23.917], [5.827, 4.49, 23.558], [8.413, 6.244, 22.451], [3.645, 7.806, 18.362], [7.298, 7.992, 22.166], [6.976, 2.741, 23.978], [6.973, 9.742, 23.975], [1.048, 7.923, 18.301], [4.804, 4.482, 19.785], [6.317, 8.167, 18.133], [2.049, 0.98, 22.154], [9.782, 6.238, 23.924], [8.722, 2.802, 20.306], [8.411, 2.745, 22.447], [3.166, 9.731, 22.453], [7.915, 6.701, 16.548], [7.475, 9.835, 18.641], [2.683, 6.353, 16.621], [9.825, 4.492, 21.962], [2.054, 7.979, 22.161], [7.298, 4.497, 22.167], [2.05, 4.48, 22.156], [0.778, 2.744, 20.208], [9.784, 2.74, 23.919], [5.829, 7.988, 23.56], [3.166, 2.732, 22.448], [10.486, 6.224, 16.195], [0.769, 0.639, 14.15], [2.237, 9.682, 18.595], [4.73, 4.733, 16.306], [2.066, 2.101, 13.769], [6.813, 3.036, 14.704], [8.89, 7.442, 12.713], [5.021, 7.076, 16.123], [8.228, 3.036, 16.101], [7.112, 0.163, 13.66], [6.088, 4.772, 17.919], [3.276, 1.005, 18.287], [6.717, 2.07, 13.008], [9.942, 8.048, 16.847], [9.572, 0.825, 16.409], [3.276, 4.787, 14.52], [8.924, 5.07, 16.047], [7.096, 7.32, 13.958], [1.492, 5.44, 15.321], [3.1, 1.412, 15.244], [8.192, 9.455, 16.641], [5.941, 10.013, 15.126], [3.216, 9.155, 16.276], [4.697, 0.833, 16.279], [5.993, 0.772, 17.976], [1.916, 10.35, 15.525], [0.329, 9.792, 16.504]]}, "structure_after_r2SCAN": {"cell_angstrom": [10.5, 10.5, 29.0], "elements": "Si O O O O Si O Si O O O O O O O O Si O O O O Si Si O Si Si Si Si O O O O O O O O O Si O O O Si Si O O O Si O Si Si Si Si O O Si O O O O O O O Si Si O O Si Si O Si O O Hf O O O Hf O O Hf O Hf Hf Hf O O O Hf Hf Hf O O O O O O O O O O O Hf O Hf Hf O O O Hf Hf O Hf O Hf O O O O O Hf Hf O O O O O Hf O O O O Hf Hf O Hf O O O O O O O Hf Hf O O Mg Sc Sc Mg Sc O O Mg O O O Sc Sc O Sc O Mg O O O O Mg O Mg O", "tags": "111110011001101000000000011101110111111111001001100110110110101100000001212111111121211212121212122122221121111111212222212221112212211122221222111111111111111111111111111", "positions_angstrom": [[1.441, 8.273, 12.71], [8.365, 6.558, 10.946], [8.482, 9.513, 12.846], [0.722, 7.285, 11.6], [4.148, 10.494, 10.308], [8.188, 0.898, 6.665], [1.486, 5.811, 5.016], [2.706, 0.138, 11.051], [0.292, 4.698, 11.589], [5.612, 6.841, 7.013], [10.018, 4.666, 8.275], [6.242, 5.53, 11.929], [0.696, 3.988, 14.103], [2.063, 1.444, 7.636], [8.927, 9.429, 10.072], [3.98, 1.221, 5.687], [5.26, 0.381, 6.258], [0.76, 6.857, 7.331], [5.217, 0.581, 7.859], [10.128, 4.132, 5.769], [8.543, 2.496, 6.992], [6.962, 6.324, 7.811], [1.515, 7.2, 5.925], [6.756, 0.891, 5.853], [4.861, 9.972, 8.967], [1.335, 5.815, 11.128], [7.825, 2.668, 11.752], [3.651, 7.879, 16.469], [9.312, 0.175, 5.691], [1.709, 10.429, 9.786], [7.641, 3.859, 10.681], [2.769, 5.564, 11.844], [3.102, 7.544, 6.139], [10.319, 0.408, 11.765], [2.629, 1.487, 11.884], [2.143, 7.186, 13.734], [6.278, 9.39, 9.561], [9.894, 10.486, 13.312], [2.454, 9.324, 12.063], [10.164, 1.309, 9.28], [6.53, 5.643, 9.216], [6.116, 6.219, 13.374], [1.259, 4.335, 5.729], [4.125, 8.691, 8.274], [1.602, 5.767, 9.567], [7.865, 5.227, 6.946], [2.407, 1.551, 6.006], [0.189, 8.887, 13.54], [10.05, 4.372, 13.005], [0.943, 5.465, 8.152], [9.067, 4.085, 7.024], [7.754, 9.159, 8.958], [4.645, 6.895, 13.231], [0.387, 9.993, 7.555], [9.376, 0.468, 10.464], [9.209, 5.638, 13.58], [1.448, 0.438, 5.31], [8.07, 1.329, 10.871], [6.232, 5.08, 14.527], [7.754, 7.709, 8.244], [9.095, 3.115, 12.686], [8.077, 10.421, 8.01], [7.25, 5.438, 10.66], [3.294, 6.067, 13.29], [0.643, 8.482, 5.373], [5.111, 9.277, 5.934], [0.287, 9.986, 5.932], [4.492, 8.036, 6.817], [2.027, 2.975, 5.272], [0.948, 0.635, 8.556], [1.867, 4.512, 7.233], [8.854, 0.852, 14.291], [8.467, 9.976, 22.158], [0.571, 1.879, 17.614], [4.586, 9.969, 23.644], [5.965, 2.972, 19.383], [10.052, 1.408, 19.505], [6.078, 10.031, 19.836], [8.567, 1.338, 17.958], [2.104, 6.386, 18.469], [8.775, 10.097, 20.009], [4.978, 8.342, 19.635], [0.632, 1.214, 23.254], [6.691, 8.499, 15.628], [7.352, 1.227, 21.874], [8.616, 6.292, 20.055], [8.913, 8.204, 18.35], [5.884, 1.222, 23.268], [7.515, 6.525, 18.374], [3.224, 6.46, 22.163], [3.551, 9.911, 19.978], [1.777, 9.962, 23.682], [5.953, 6.519, 19.712], [4.586, 6.464, 23.645], [3.418, 6.302, 20.015], [1.779, 6.459, 23.682], [8.724, 4.864, 17.908], [7.032, 6.476, 23.696], [1.782, 2.961, 23.681], [0.658, 6.484, 19.874], [4.636, 4.72, 21.68], [0.635, 8.213, 23.259], [4.633, 1.217, 21.682], [0.634, 4.712, 23.258], [2.113, 2.944, 18.386], [0.773, 10.235, 19.556], [4.59, 2.972, 23.637], [5.573, 2.968, 16.104], [7.072, 2.932, 17.598], [10.356, 8.437, 19.695], [1.033, 4.701, 18.026], [4.774, 1.201, 19.492], [3.588, 4.539, 17.886], [10.004, 4.704, 19.561], [9.879, 1.226, 21.671], [3.508, 2.964, 20.003], [9.884, 8.221, 21.675], [4.637, 8.212, 21.686], [9.837, 9.976, 23.629], [5.883, 4.722, 23.27], [8.47, 6.476, 22.163], [3.684, 8.005, 18.112], [7.355, 8.224, 21.878], [7.032, 2.973, 23.69], [7.029, 9.973, 23.687], [1.089, 8.141, 18.041], [4.869, 4.71, 19.524], [6.346, 8.401, 17.852], [2.106, 1.212, 21.866], [9.838, 6.47, 23.636], [8.773, 3.036, 20.0], [8.468, 2.976, 22.159], [3.222, 9.963, 22.165], [7.927, 6.913, 16.297], [7.538, 10.049, 18.368], [2.665, 6.59, 16.393], [9.881, 4.724, 21.674], [2.11, 8.211, 21.873], [7.354, 4.729, 21.879], [2.106, 4.712, 21.868], [0.839, 2.97, 19.925], [9.84, 2.972, 23.631], [5.885, 8.219, 23.272], [3.222, 2.964, 22.16], [10.468, 6.424, 15.914], [0.735, 0.831, 14.02], [2.286, 9.9, 18.32], [4.781, 4.898, 16.127], [2.049, 2.292, 13.598], [6.803, 3.194, 14.529], [8.881, 7.574, 12.539], [5.034, 7.258, 15.889], [8.249, 3.219, 15.88], [7.097, 0.316, 13.47], [6.162, 4.966, 17.704], [3.349, 1.224, 17.997], [6.702, 2.231, 12.843], [9.973, 8.258, 16.566], [9.629, 1.052, 16.15], [3.305, 4.91, 14.416], [8.901, 5.268, 15.794], [7.096, 7.47, 13.732], [1.502, 5.536, 15.219], [3.098, 1.619, 15.042], [8.241, 9.652, 16.366], [5.931, 10.198, 14.936], [3.254, 9.361, 16.045], [4.694, 1.035, 16.088], [6.062, 0.985, 17.741], [1.948, 10.541, 15.32], [0.37, 10.007, 16.319]]}, "run_times": ["melt and quench of 2 cells with the learned potential PET-MAD, 64 runs (171 atoms): 2,186 to 6,576 s each on 4 vCPUs (AMD EPYC, Intel Xeon).", "r²SCAN relaxation, 127 runs (171 atoms): 106 to 808 s each on 16 vCPUs (AMD EPYC, Intel Xeon).", "HSE06 single point, 4 runs (171 atoms): 643 to 748 s each on 16 vCPUs (AMD EPYC)."]}